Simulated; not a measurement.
{"formula": "LuAuGe", "space_group": "P6_3mc", "property": "Seebeck coefficient against doping and temperature", "of": {"carriers": "holes"}, "method": {"name": "Boltzmann equation at a constant relaxation time, on r²SCAN's bands with spin–orbit coupling", "program": "The DFT code and BoltzTraP2 26.3.1", "known_error": "In our tests on six undoped semimetals at 300 K, it had the wrong sign in four, and missed the measured coefficients by 9 to 177 μV/K. In later tests with the DFT code on ScAs and WSi₂, whose bands overlap by over 1 eV, it had the right signs, and missed their small coefficients by up to 7 μV/K. Our only test on a doped crystal whose bands overlap by over 0.1 eV in r²SCAN was Cu₃SbSe₄, which is really a semiconductor, and there it missed measured coefficients by up to 340 μV/K."}, "notes": ["BoltzTraP2 interpolated the bands from 718 k-points that symmetry leaves distinct, and misses further points near the edges by about 2 meV.", "Each mass is that of one parabolic band with as many holes and the same conductivity or Seebeck coefficient. Those are of the holes alone, and count the undoped crystal's own among them.", "The values without an axis are for grains of all orientations side by side.", "While one sign of carrier conducts, the coefficient depends on how the relaxation time changes with energy, and not on its length. The second set of values has scattering in proportion to the density of states, which in doped crystals missed measurements by more, nearly always falling short, and sometimes had the wrong sign. Among undoped semimetals it had the measured sign in CoSi, NbP, NbAs, TaAs and ScAs, but on r²SCAN's bands not in Fe₂VAl.", "Doping only moves the Fermi level in the static crystal's bands, which is crude at 10²¹ per cm³. Phonon drag and polarons are left out, and whether the crystal can be so doped or so heated isn't calculated."], "caution": "Some of these results are doubtful; see the notes after them.", "values": {"net_doping_per_cm3": [1e+18, 1e+19, 1e+20, 1e+21], "seebeck_coefficient_microvolt_per_K": {"300 K": [-45, -44, -27, 17], "600 K": [-49, -48, -31, 33], "900 K": [-41, -40, -26, 48]}, "seebeck_coefficient_with_scattering_by_density_of_states_microvolt_per_K": {"300 K": [104, 103, 84, -1], "600 K": [65, 64, 50, -2], "900 K": [47, 46, 38, -1]}, "seebeck_coefficient_by_axis_microvolt_per_K": {"a": {"300 K": [-43, -42, -25, 14], "600 K": [-45, -43, -27, 28], "900 K": [-36, -35, -23, 41]}, "c": {"300 K": [-55, -54, -35, 25], "600 K": [-71, -69, -47, 49], "900 K": [-64, -62, -42, 70]}}, "conductivity_over_relaxation_time_1e18_per_ohm_m_s": {"300 K": [31, 31, 28, 64], "600 K": [35, 35, 34, 64], "900 K": [41, 41, 40, 65]}, "conductivity_over_relaxation_time_by_axis_1e18_per_ohm_m_s": {"a": {"300 K": [38, 38, 35, 73], "600 K": [43, 43, 41, 73], "900 K": [49, 49, 48, 73]}, "c": {"300 K": [17, 16, 15, 47], "600 K": [19, 19, 18, 47], "900 K": [24, 24, 23, 47]}}, "undoped_seebeck_coefficient_microvolt_per_K": {"300 K": -46, "600 K": -49, "900 K": -41}, "undoped_seebeck_coefficient_with_scattering_by_density_of_states_microvolt_per_K": {"300 K": 104, "600 K": 65, "900 K": 47}, "undoped_seebeck_coefficient_by_axis_microvolt_per_K": {"a": {"300 K": -43, "600 K": -45, "900 K": -36}, "c": {"300 K": -55, "600 K": -71, "900 K": -64}}, "undoped_conductivity_over_relaxation_time_1e18_per_ohm_m_s": {"300 K": 31, "600 K": 35, "900 K": 41}, "undoped_conductivity_over_relaxation_time_by_axis_1e18_per_ohm_m_s": {"a": {"300 K": 38, "600 K": 43, "900 K": 50}, "c": {"300 K": 17, "600 K": 19, "900 K": 24}}, "undoped_carriers_of_each_sign_per_cm3": {"300 K": 1.8e+20, "600 K": 2.3e+20, "900 K": 3e+20}, "fermi_level_below_the_valence_band_top_eV": {"300 K": [0.43, 0.43, 0.45, 0.88], "600 K": [0.48, 0.48, 0.5, 0.87], "900 K": [0.52, 0.53, 0.55, 0.86]}, "conductivity_mass_in_electron_masses": {"300 K": [0.23, 0.23, 0.24, 0.44], "600 K": [0.25, 0.26, 0.26, 0.44], "900 K": [0.29, 0.29, 0.3, 0.44]}, "seebeck_mass_in_electron_masses": {"300 K": [0.23, 0.23, 0.24, 0.55], "600 K": [0.26, 0.26, 0.27, 0.56], "900 K": [0.3, 0.3, 0.31, 0.56]}, "highest_power_factor_over_relaxation_time_1e10_W_per_m_K2_s": {"300 K": 1.8, "600 K": 7.2, "900 K": 15}, "doping_at_that_power_factor_per_cm3": {"300 K": 1e+21, "600 K": 1e+21, "900 K": 1e+21}, "seebeck_coefficient_at_that_power_factor_microvolt_per_K": {"300 K": 17, "600 K": 33, "900 K": 48}, "overlap_of_these_bands_eV": 0.46}, "structure": {"cell": {"a": 4.394, "c": 7.151}, "sites": [["Lu", "2a", 0, 0, 0], ["Au", "2b", "1/3", "2/3", 0.2015], ["Ge", "2b", "1/3", "2/3", 0.7957]], "relaxed_in": "r²SCAN", "starting_structure": "a measured one from the Crystallography Open Database"}, "ground_state": {"method": "r²SCAN", "program": "dft", "energy_above_hull_meV_per_atom": 0, "magnetic_order": "none"}, "notes_on_the_results": {"notes": ["The undoped crystal's own electrons and holes change the coefficient by 10 μV/K or more up to 10²⁰ per cm³ at 300 K, up to 10²⁰ at 600 K and up to 10²⁰ at 900 K, and the second set's often at heavier doping and lower temperature too. Those values, of which some even have their sign reversed, hang on the overlap, and on giving electrons and holes the same relaxation time. r²SCAN can close a real gap.", "The bands have an overlap of 0.46 eV, against an overlap of 0.50 eV without spin–orbit coupling. A narrow gap or an overlap can change much with the method, and these results with it.", "Within 0.3 eV of their top, the valence bands have maxima at a point near k = (0.02, 0.02, 0) (one valley, in one spin–orbit branch). Here k is in the reciprocal axes of the conventional cell. Valleys with a barrier of under 15 meV between them count as one. Where the coupling parts the spins, a valley that is named for a point may lie beside it.", "If the real crystal has a gap, even HSE06 may leave it too narrow or closed, since the structure was relaxed without one, which can move the bonds that set it.", "The undoped values hang on the overlap, and the coefficient above all on the assumption that electrons and holes have the same relaxation time. At 300, 600 and 900 K the two sets disagree even in its sign, so the bands alone don't settle it.", "The highest power factor is sought among the dopings of 10¹⁷ to 10²¹ per cm³ that give the coefficient the carriers' own sign, and leave the Fermi level within 0.5 eV of the overlap. At 300, 600 and 900 K it is still rising at one of those limits. At 300, 600 and 900 K its coefficient is under 100 μV/K in size, so the carriers' own conduction of heat would leave a poor thermoelectric."]}, "run_times": {"this_property": ["r²SCAN+SOC single point with band energies, 4 runs (6 atoms, 600 k-points): from 18 s (bands at 48 k-points) to 47 s (bands at 250 k-points) on 16 vCPUs (AMD EPYC), summing to 2.6 min.", "BoltzTraP2, band interpolation and Boltzmann transport (6 atoms, 20 bands, 718 irreducible k-points): 82 s on 4 vCPUs (AMD EPYC).", "BoltzTraP2, band interpolation and search for valleys (6 atoms, 20 bands, 718 irreducible k-points): 62 s on 4 vCPUs (AMD EPYC).", "Together these used 51 vCPU-minutes."]}}